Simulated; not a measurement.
{"formula": "ScMg2ZrCu2Au2", "space_group": "P-4m2", "property": "relaxed structure and formation energy", "method": {"name": "r²SCAN", "program": "our DFT code", "known_error": "On alloys and other crystals with few anions or none in our tests, it missed measured formation enthalpies by 0.05 eV per atom and volumes by 1.5% on average. Its competing phases and elements may have used any of our builds. Put on one zero, their energies agreed within 0.13 meV per atom in nine of ten, but about one magnetic run in fifty ended in another state."}, "notes": ["A learned potential took the relaxation's first steps, and DFT finished it. No distortion of lower symmetry was looked for, except any that an order of spins or orbitals brings, so the crystal may be unstable against one.", "The values with spin–orbit coupling rest on a further run, with no atom moved. All the others leave it out. In our tests on six compounds, our DFT code and VASP differed by 0.01 eV per atom on average in the coupling's effect on the formation energy.", "The hull is built from a list of measured and predicted phases of these elements, in the same method. Most of those were relaxed by a learned potential and then loosely by DFT, which in a few left the potential's cell as it was.", "In our tests the cohesive energies of 22 transition metals missed by 0.4 eV per atom on average, and a compound carries its elements' errors in proportion.", "The states at the Fermi level are averaged over about 0.1 eV.", "A label such as Mg1 counts that element's sites, in the structure's order.", "Our list of phases has no other structure of this formula, so none was compared."], "structure": {"cell": {"a": 4.619, "c": 6.508}, "sites": [["Sc", "1a", 0, 0, 0], ["Mg", "1b", 0.5, 0.5, 0], ["Mg", "1d", 0, 0, 0.5], ["Zr", "1c", 0.5, 0.5, 0.5], ["Cu", "2g", 0, 0.5, 0.2557], ["Au", "2g", 0, 0.5, 0.7487]], "relaxed_in": "r²SCAN", "before_relaxation": {"source": "a calculated one from the Open Quantum Materials Database", "space_group": "P-4m2", "cell": {"a": 4.638, "c": 6.547}, "sites": [["Sc", "1a", 0, 0, 0], ["Mg", "1b", 0.5, 0.5, 0], ["Mg", "1d", 0, 0, 0.5], ["Zr", "1c", 0.5, 0.5, 0.5], ["Cu", "2g", 0, 0.5, 0.2517], ["Au", "2g", 0, 0.5, 0.7502]]}}, "values": {"formation_energy_eV_per_atom": -0.455, "energy_above_hull_meV_per_atom": 29, "cohesive_energy_eV_per_atom": 3.93, "band_gap_eV": 0.0, "states_at_fermi_level_per_eV_per_atom": 0.59, "unenhanced_sommerfeld_coefficient_mJ_per_K2_per_mol_of_atoms": 1.4, "density_g_per_cm3": 8.44, "volume_Å3_per_atom": 17.36, "magnetic_order": "none", "formation_energy_with_spin_orbit_eV_per_atom": -0.475, "band_gap_with_spin_orbit_eV": 0.0, "states_at_fermi_level_with_spin_orbit_per_eV_per_atom": 0.59, "dimensions_of_bonding": 3, "is_polar": false, "nearest_neighbours_Å": {"Mg–Cu": 2.8, "Zr–Cu": 2.8, "Mg–Au": 2.82, "Sc–Au": 2.83}, "neighbours": {"Sc": "4 Au at 2.83 Å, 4 Cu at 2.85 Å and 6 Mg (2 at 3.25 and 4 at 3.27 Å)", "Mg1": "4 Au at 2.83 Å, 4 Cu at 2.85 Å, 2 Zr at 3.25 Å and 4 Sc at 3.27 Å", "Mg2": "4 Cu at 2.80 Å, 4 Au at 2.82 Å, 2 Sc at 3.25 Å and 4 Zr at 3.27 Å", "Zr": "4 Cu at 2.80 Å, 4 Au at 2.82 Å and 6 Mg (2 at 3.25 and 4 at 3.27 Å)", "Cu": "4 Mg (2 at 2.80 and 2 at 2.85 Å), 2 Zr at 2.80 Å, 2 Sc at 2.85 Å and 6 Au (1 at 3.21, 4 at 3.27 and 1 at 3.30 Å)", "Au": "4 Mg (2 at 2.82 and 2 at 2.83 Å), 2 Zr at 2.82 Å, 2 Sc at 2.83 Å and 6 Cu (1 at 3.21, 4 at 3.27 and 1 at 3.30 Å)"}, "lowest_mixture_of_other_formulas": [{"formula": "Zr3Cu8", "space_group": "Pnma", "share_of_atoms": 0.344, "formation_energy_eV_per_atom": -0.181, "structure_is_from": "the Materials Project"}, {"formula": "ScMgAu2", "space_group": "Fm-3m", "share_of_atoms": 0.25, "formation_energy_eV_per_atom": -0.781, "structure_is_from": "the Materials Project"}, {"formula": "ScMgAu", "space_group": "Pnma", "share_of_atoms": 0.188, "formation_energy_eV_per_atom": -0.667, "structure_is_from": "OQMD"}, {"formula": "Mg3Au", "space_group": "P6_3cm", "share_of_atoms": 0.125, "formation_energy_eV_per_atom": -0.434, "structure_is_from": "the Materials Project"}, {"formula": "MgZrAu", "space_group": "P6_3/mmc", "share_of_atoms": 0.094, "formation_energy_eV_per_atom": -0.51, "structure_is_by_analogy": true}], "energy_above_that_mixture_meV_per_atom": 29}, "notes_on_the_results": {"notes": ["The formation energy is relative to hcp Sc (ferromagnetic in r²SCAN, unlike the real metal; the moments lower that metal by about 40 meV per Sc atom), hcp Mg, ω-Zr (lower in r²SCAN than its usual form), fcc Cu and fcc Au.", "No lower state came from starting with parallel or opposed spins."]}, "run_times": {"relaxation_and_ground_state": ["The learned potential PET-MAD, first guess at the structure, which DFT may not use (8 atoms): 9 s on 4 vCPUs (Intel Xeon).", "Our DFT code, r²SCAN single point, 9 runs: from 9 s (8 atoms, 256 k-points, light settings) to 45 s (16 atoms, 128 k-points, spin-polarised, light settings) on 4 vCPUs, summing to 4.0 min.", "Our DFT code, r²SCAN single point (16 atoms, 128 k-points, spin-polarised, light settings): 21 s on 16 vCPUs (AMD EPYC).", "Our DFT code, r²SCAN relaxation (8 atoms, 256 k-points, 5 steps): 18 s on 4 vCPUs (AMD EPYC).", "Our DFT code, r²SCAN single point with band energies (8 atoms, 288 k-points, bands at 157 k-points): 34 s on 4 vCPUs (AMD EPYC).", "Our DFT code, r²SCAN single point with density of states (8 atoms, 245 k-points, 1,960-point k-mesh for the density of states): 25 s on 4 vCPUs (AMD EPYC).", "Our DFT code, r²SCAN+SOC single point with density of states (8 atoms, 245 k-points, 1,960-point k-mesh for the density of states): 35 s on 16 vCPUs (AMD EPYC).", "Together these used 37 vCPU-minutes."]}}